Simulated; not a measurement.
{"formula": "CsSm(CO3)2", "space_group": "C2/c", "property": "point defect", "of": {"defect": "Ba on Cs's site"}, "method": {"name": "HSE06 supercell at one k-point, with the atoms held where r²SCAN left them after a search in PBEsol, and corrected for its size", "program": "VASP 6.6.1, with our DFT code for the band gap and the permittivities, and pydefect 0.10.1 for the correction"}, "notes": ["Charges from +1 to −1 were calculated, in a supercell of 80 atoms whose images lie 9.5 Å apart. There, at one mean-value k-point, away from Γ, VASP relaxed eleven defect structures with PBEsol, and then, with r²SCAN, the best at each charge that the defect held. A relaxation stops, often at its first step in the second functional, once it is predicted to gain under 4 meV more in the first or 8 meV in the second, and that gain is counted. One that runs out of steps may have up to 50 meV left. The size correction (after Kumagai and Oba) uses a static permittivity of 7.7 to 8.0 by axis.", "Only the nearest neighbours are listed, so longer bonds may be left out.", "The remaining notes are on the crystal's structure and ground state.", "Sm is calculated as trivalent, with its 4f electrons held in the core, so their moment and levels are left out. Its PAW file is pslibrary's, regenerated with an added f projector that was set by agreement with VASP.", "Sm's empty 4f level may really lie below the conduction band, and narrow the gap.", "The gap in r²SCAN is usually too narrow, unless a real 4f level lies inside it."], "caution": "Some of these results are doubtful; see the notes after them.", "values": {"host_band_gap_eV": 6.05, "stable_charges": null, "transition_levels": [{"charges": "+1/0", "above_valence_band_eV": null, "below_conduction_band_eV": null}, {"charges": "0/-1", "above_valence_band_eV": null, "below_conduction_band_eV": null}]}, "structure": {"cell": {"a": 9.132, "b": 9.396, "c": 7.411, "beta": 111.13}, "sites": [["Cs", "4e", 0, 0.1, 0.25], ["Sm", "4e", 0, 0.5951, 0.25], ["C", "8f", 0.2207, 0.3739, 0.2401], ["O", "8f", 0.0855, 0.3811, 0.0971], ["O", "8f", 0.1779, 0.2202, 0.753], ["O", "8f", 0.2438, 0.4671, 0.3742]], "relaxed_in": "r²SCAN", "starting_structure": "a calculated one from the Alexandria database"}, "ground_state": {"method": "r²SCAN", "program": "our DFT code", "energy_above_hull_meV_per_atom": 13, "magnetic_order_without_4f_moments": "none"}, "notes_on_the_results": {"notes": ["VASP then ran HSE06 on three of the defect's structures and on the perfect cell, with the atoms held. Those are the states that were stable in r²SCAN or might become so, and the hybrid hasn't tested any other charge. The valence-band top is the perfect cell's highest level, moved by r²SCAN's step from its k-point to the true top, and the gap of 6.0 eV is HSE06's by our DFT code. The 4f electrons of Sm are held in the core, so any band edge, level or trapping that they would bring is left out.", "As the Fermi level rises through the gap, the defect's charge seems to go from +1 to 0, then −1. (+1/0) isn't settled: at a charge of 0, the study in r²SCAN, with self-interaction taken out, traps its electron, and the hybrid binds it less than that study does, and by under 0.6 eV if at all, on a structure from that study. Whatever that state's energy, the charges +1 and −1 cross 5.57 eV above the valence-band top and 0.47 eV below the conduction-band bottom, so the donor level is at least that deep. (0/−1) isn't settled: at a charge of 0, the study in r²SCAN, with self-interaction taken out, traps its electron, and the hybrid binds it less than that study does, and by under 0.6 eV if at all, on a structure from that study. The charge of −1 may not be stable at all, since the state at a charge of 0 may lie lower.", "Counting from the valence-band top, the study from r²SCAN's energies, in the same gap, has (+1/0) at 4.53 eV. That study's energy at a charge of 0 isn't plain r²SCAN's, whose self-interaction tends to spread a carrier. The trapped electron's energy is taken from its orbital, as calculated in the same structure without that carrier. Not all of that study's levels are settled.", "At a charge of +1, it has 10 O at 2.77 to 3.50 Å and 4 C at 3.18 to 3.29 Å, where Cs had 10 O at 2.99 to 3.42 Å and 4 C at 3.29 Å. At a charge of −1, it has 4 C at 2.62 to 3.47 Å and 9 O at 2.77 to 3.46 Å, where Cs had 10 O at 2.99 to 3.42 Å and 4 C at 3.29 Å (of which 1 O is now 3.68 Å away).", "With self-interaction taken out, the study in r²SCAN traps an electron 1.51 eV from the conduction-band bottom, at a charge of 0. Methods can differ by half an eV or more on such a carrier, even on one structure.", "These further numbers aren't settled. A state at a charge of 0 isn't counted, since a carrier is bound less than in r²SCAN with its self-interaction taken out. If it is counted, then by HSE06's own states, at +1, 0 and −1, (+1/0) lies 0.54 eV below the conduction-band bottom, and (0/−1) lies 0.41 eV below the conduction-band bottom.", "No starting structure put a second electron into the first one's distortion, so a state with two may lie lower than any here, which would deepen its level or add one.", "HSE06 often makes so wide a gap too narrow, by a few tenths of an eV or, in the widest, by over 2 eV, so levels may lie further from one edge or both than is given, and one just inside the true gap may be missed.", "The remaining notes are on the crystal's structure and ground state.", "The crystal lies 13 meV per atom above another structure of this formula, one built by analogy with a form of CsPrC₂O₆, in space group P-1."], "on_the_method": {"known_error": "Twenty donors' levels were 0.13 eV from measured ones on average, but the eight deeper than 0.1 eV were 0.3 off and the worst 1.2."}}, "run_times": {"this_property": ["Our DFT code, r²SCAN single point (20 atoms, 36 k-points): 16 s on 4 vCPUs (Intel Xeon).", "Our DFT code, HSE06 single point with band energies (20 atoms, 18 k-points, bands at 1 k-point): 37 s on 16 vCPUs (AMD EPYC).", "Our DFT code, r²SCAN single point with band energies (20 atoms, 63 k-points, bands at 4 k-points): 33 s on 4 vCPUs (Intel Xeon).", "Our DFT code, r²SCAN DFPT Γ-point phonons, permittivity and Born charges with their ground state (20 atoms, 36 k-points): 3.6 min on 16 vCPUs (AMD EPYC).", "pydefect, finite-size charge corrections, 20 runs: 2 to 5 s each on 4 vCPUs, summing to 61 s.", "Its runs, timed or not, include those on the perfect crystal, and the semilocal search for the defect's structures."]}}